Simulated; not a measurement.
{"formula": "Sr2Pt4As3", "space_group": "I-4m2", "property": "orbital make-up of the electronic states", "method": {"name": "r²SCAN, with Löwdin's projections of the states", "program": "our DFT code", "known_error": "In our tests on 61 crystals, our DFT code and VASP agreed within 0.05 eV on a centre and 1 point on a share nine times in ten, but another choice of orbitals often changes a share by 10 to 60% of itself, and typically moves a centre by 0.1 eV, or by 0.3 for an early metal's d and 0.7 for a metal's p."}, "notes": ["Our DFT code projects the states on free atoms' orbitals, made orthogonal by Löwdin's method, and our own script averages over energy, so counts and shares are approximate.", "A shell's centre is the mean energy of the middle 80% of its filled states, over all its element's atoms, and its marks are the means around their 10% and 90% points. Its count includes its share of the bonds, so a formally empty shell has one too.", "Energies are from the Fermi level, and states are counted down to −12 eV, or −17 for As 4s and As 4p. A shell may have gaps between its marks, so its centre is a mean and needn't be a level. Weight in a distant band can pull a mark far out, and the centre too.", "Densities of states are of both spins, and are converged to about 5%, except beside narrow peaks and in dips. Those at the Fermi level are averaged over about 0.1 eV, so beside a steep edge they take in its tail.", "The rest of the states lies in shells that aren't named, such as most elements' outer s, or in no orbital, as between the atoms. Most metals' empty p shells aren't projected on, so their neighbours' counts and shares take in part of that weight.", "The empty d shell of Sr is projected on for the shares, and not for the counts.", "The d shell of Sr is wide enough to take in part of the neighbours' states, so its weight at the Fermi level can be too high.", "These states are calculated without spin–orbit coupling, which would split Pt 5d."], "values": {"filled_shells": {"Pt 5d": {"electrons_per_atom": 9.1, "centre_eV": -3.22, "lower_mark_eV": -5.4, "upper_mark_eV": -1.5}, "As 4s": {"electrons_per_atom": 1.7, "centre_eV": -11.86, "lower_mark_eV": -13.2, "upper_mark_eV": -5.6}, "As 4p": {"electrons_per_atom": 3.8, "centre_eV": -4.2, "lower_mark_eV": -6.6, "upper_mark_eV": -0.8}}, "states_at_the_fermi_level_per_eV_per_atom": 0.54, "mean_states_per_eV_per_atom_in_ranges_from_the_fermi_level": {"−1.5 to 0 eV": 0.49, "−0.3 to 0 eV": 0.57, "0 to 0.3 eV": 0.32, "0 to 1.5 eV": 0.25}, "shares_at_the_fermi_level_percent": {"Pt 5d": 57, "As 4p": 26, "Sr 4d": 8, "As 4s": 1, "the rest": 7}, "states_at_the_fermi_level_per_eV_per_atom_of_its_element": {"Sr 4d": 0.2, "Pt 5d": 0.68, "As 4s": 0.021, "As 4p": 0.42}}, "structure": {"cell": {"a": 4.307, "c": 20.065}, "sites": [["Sr", "4e", 0, 0, 0.1287], ["Pt", "4e", 0, 0, 0.3067], ["Pt", "4f", 0, 0.5, 0.5001], ["As", "2c", 0, 0.5, 0.25], ["As", "4e", 0, 0, 0.4274]], "relaxed_in": "r²SCAN", "starting_structure": "a calculated one, made by putting other elements into a structure from the Materials Project or the Crystallography Open Database and relaxing it with the learned potential PET-OMat"}, "ground_state": {"method": "r²SCAN", "program": "our DFT code", "energy_above_hull_meV_per_atom": 24, "magnetic_order": "none"}, "notes_on_the_results": {"notes": ["Within 1.5 eV of the Fermi level the density of states, per eV and atom and averaged over about 0.1 eV, is highest (0.71) at −0.80 eV. Within 1.5 eV of the Fermi level it is lowest (0.19) at +1.25 eV."]}, "run_times": {"this_property": ["Our DFT code, r²SCAN single point with density of states, 2 runs (9 atoms, 9×9×9 k-mesh, 16×16×16 k-mesh for the density of states): 56 to 58 s each on 16 vCPUs (AMD EPYC).", "Of these, the runs added for the analysis of the shells (methods run: r²SCAN) used 15 vCPU-minutes.", "Of these, the runs added for the analysis of the Fermi level (methods run: r²SCAN) used 15 vCPU-minutes.", "A calculation may also rest on runs that weren't added for it."]}}